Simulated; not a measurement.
{"material": "amorphous Si₁O₀.₄₄N₁.₀₄ on Ge", "family": "amorphous insulators on silicon, germanium and other cubic channels", "design": {"channel": "Ge", "host": "Si", "guest": "Si", "share": 0.4, "nitrogen": 0.7}, "what": "one periodic stack of amorphous Si₁O₀.₄₄N₁.₀₄ and Ge(001), with two interfaces", "formula": "Ge88N76O32Si65", "method": "A stack is periodic, with two abrupt interfaces on Ge(001), and has no native oxide, interlayer, hydrogen or fixed charge. The insulator has just enough extra anions to take the electrons of the faces' cut bonds. The insulator was melted and quenched between the faces by the learned potential PET-MAD, with every mass set to 25 u, under restraints that keep the channel whole, its back bonds free of anions, the anions apart and the film unpolarised. Then r²SCAN relaxed it for up to about eight steps at one k-point, with the channel's inner planes held, and lined up the two sides by the potentials at their atoms. The insulator's edges are medians over 5 cells of the glass alone, which PET-MAD quenched and r²SCAN relaxed. They are from PBE0 with 1/ε∞ of exact exchange, in one snapshot of PET-MAD's zero-point and 300 K vibrations. The channel's edges are HSE06's at r²SCAN's lattice, with the valence edge raised as spin–orbit coupling raises r²SCAN's. The code is our DFT code, but for the channel's lattice and spin–orbit shift and the glass's ε∞, which are VASP's.", "check_against_measurements": {"summary": "This method failed its check, against internal photoemission from one group on 12 channels and photoemission from seven groups on silicon. Between channels, a change in the insulator's conduction edge over the channel's valence edge was 0.68 eV off (root mean square), where 0.5 was allowed and predicting no change gives 0.70. A change of insulator was 0.69 eV off for electrons, against 0.64, and 0.87 for holes, against 0.92. Without silica, both were about twice as far off as predicting no change. Against internal photoemission, the conduction edges of insulators other than silica lay 0.5 eV too low on silicon, on average, and 0.5 eV too high on germanium. Barriers for holes were 0.7 eV too high on average, and Al₂O₃'s and HfO₂'s on silicon 0.9 to 2.3 eV too high. Nine of the alloy channels weren't compared, SiGe among them. The channel's gap, which the barrier for electrons subtracts, is unchecked, as are the density, the permittivity and the bonds.", "properties": {}}, "caveats": ["The potential feels no long-range field, and it sets where the ions near the interface end up, and so the interface's dipole. Melting eight pairs again in r²SCAN moved their mean barriers by up to 0.7 eV, and the standard errors leave that out.", "A stack has a gap if r²SCAN gives it over 0.3 eV at its one k-point. The others are averaged in, and the mean is unsound if they are the majority.", "By our own rule, a cell is partly crystallised if its cations' strongest Bragg peak is over half a perfect crystal's. Glassy ones have 0.15 to 0.4 of it, and some lie between.", "The hybrid's gaps of these glasses can miss those of real films by about 2 eV either way. Silica's is 9.9 eV against a measured 8.9 (Afanas'ev and Stesmans, 2000)."], "this_stack": {"electron_barrier_ev": null, "hole_barrier_ev": null, "r2scan_gap_at_one_k_point_ev": 0.113}, "mean_of_all_stacks": {"electron_barrier_ev": null, "hole_barrier_ev": null, "percent_with_a_gap": 10.0}, "partly_crystallised": false, "strongest_bragg_peak_of_the_cations": 0.153, "mean_atom_of_the_channel_faces": {"bonds_to_insulator_anions": 1.875, "bonds_to_insulator_cations": 0.25, "bonds_along_the_face": 0.0, "share_with_under_four_bonds": 0.188}, "largest_force_left_ev_angstrom": 0.024, "quench_ps": 13.8, "structure_from_learned_potential": {"lattice_angstrom": [[11.361, 0.0, 0.0], [0.0, 11.361, 0.0], [0.0, 0.0, 32.71]], "sites_fractional": [["Ge", 0.0096, 0.0057, 0.4215], ["Ge", 0.226, 0.2197, 0.4359], ["Ge", 0.0104, 0.5168, 0.4255], ["Ge", 0.2399, 0.7202, 0.4167], ["Ge", 0.5306, 0.0326, 0.4449], ["Ge", 0.8119, 0.3013, 0.4473], ["Ge", 0.5339, 0.5746, 0.4577], ["Ge", 0.7591, 0.7636, 0.4316], ["Ge", 0.1299, 0.371, 0.3909], ["Ge", 0.3854, 0.126, 0.3957], ["Ge", 0.1265, 0.8709, 0.382], ["Ge", 0.4049, 0.6146, 0.3908], ["Ge", 0.6305, 0.393, 0.4077], ["Ge", 0.8715, 0.1456, 0.3927], ["Ge", 0.6315, 0.8974, 0.3938], ["Ge", 0.873, 0.6323, 0.3859], ["Ge", 0.0042, 0.2525, 0.3467], ["Ge", 0.2603, 0.0075, 0.3476], ["Ge", 0.9971, 0.7498, 0.3431], ["Ge", 0.2591, 0.4981, 0.3486], ["Ge", 0.5084, 0.2598, 0.3535], ["Ge", 0.7543, 0.0112, 0.3481], ["Ge", 0.5109, 0.7604, 0.349], ["Ge", 0.7436, 0.4967, 0.3501], ["Ge", 0.125, 0.125, 0.3039], ["Ge", 0.375, 0.375, 0.3039], ["Ge", 0.125, 0.625, 0.3039], ["Ge", 0.375, 0.875, 0.3039], ["Ge", 0.625, 0.125, 0.3039], ["Ge", 0.875, 0.375, 0.3039], ["Ge", 0.625, 0.625, 0.3039], ["Ge", 0.875, 0.875, 0.3039], ["Ge", 0.0, 0.0, 0.2605], ["Ge", 0.25, 0.25, 0.2605], ["Ge", 0.0, 0.5, 0.2605], ["Ge", 0.25, 0.75, 0.2605], ["Ge", 0.5, 0.0, 0.2605], ["Ge", 0.75, 0.25, 0.2605], ["Ge", 0.5, 0.5, 0.2605], ["Ge", 0.75, 0.75, 0.2605], ["Ge", 0.125, 0.375, 0.2171], ["Ge", 0.375, 0.125, 0.2171], ["Ge", 0.125, 0.875, 0.2171], ["Ge", 0.375, 0.625, 0.2171], ["Ge", 0.625, 0.375, 0.2171], ["Ge", 0.875, 0.125, 0.2171], ["Ge", 0.625, 0.875, 0.2171], ["Ge", 0.875, 0.625, 0.2171], ["Ge", 0.0, 0.25, 0.1737], ["Ge", 0.25, 0.0, 0.1737], ["Ge", 0.0, 0.75, 0.1737], ["Ge", 0.25, 0.5, 0.1737], ["Ge", 0.5, 0.25, 0.1737], ["Ge", 0.75, 0.0, 0.1737], ["Ge", 0.5, 0.75, 0.1737], ["Ge", 0.75, 0.5, 0.1737], ["Ge", 0.125, 0.125, 0.1302], ["Ge", 0.375, 0.375, 0.1302], ["Ge", 0.125, 0.625, 0.1302], ["Ge", 0.375, 0.875, 0.1302], ["Ge", 0.625, 0.125, 0.1302], ["Ge", 0.875, 0.375, 0.1302], ["Ge", 0.625, 0.625, 0.1302], ["Ge", 0.875, 0.875, 0.1302], ["Ge", 0.0071, 0.9978, 0.0872], ["Ge", 0.2596, 0.2444, 0.0829], ["Ge", 0.9956, 0.5036, 0.0886], ["Ge", 0.2492, 0.7523, 0.0904], ["Ge", 0.5064, 0.0031, 0.0822], ["Ge", 0.757, 0.2401, 0.088], ["Ge", 0.5027, 0.4873, 0.0873], ["Ge", 0.7458, 0.7584, 0.0896], ["Ge", 0.128, 0.3868, 0.0461], ["Ge", 0.395, 0.1256, 0.0312], ["Ge", 0.1427, 0.8814, 0.0446], ["Ge", 0.3662, 0.618, 0.0518], ["Ge", 0.6356, 0.3602, 0.0445], ["Ge", 0.8728, 0.1086, 0.0432], ["Ge", 0.636, 0.8703, 0.0389], ["Ge", 0.8703, 0.6381, 0.0494], ["Ge", 0.9946, 0.2571, 0.0141], ["Ge", 0.3143, 0.9383, 0.9977], ["Ge", 0.0021, 0.761, 0.0086], ["Ge", 0.2047, 0.5531, 0.0046], ["Ge", 0.5472, 0.2463, 0.9848], ["Ge", 0.7953, 0.958, 0.9919], ["Ge", 0.5083, 0.7161, 0.0103], ["Ge", 0.7309, 0.5219, 0.0101], ["Si", 0.25, 0.0523, 0.7215], ["O", 0.8727, 0.0299, 0.8143], ["N", 0.4658, 0.235, 0.5386], ["Si", 0.9859, 0.1491, 0.7022], ["N", 0.9276, 0.5064, 0.8184], ["Si", 0.1832, 0.9489, 0.917], ["Si", 0.0706, 0.6826, 0.9283], ["Si", 0.003, 0.9825, 0.8329], ["Si", 0.795, 0.4933, 0.6549], ["N", 0.6518, 0.6528, 0.5607], ["Si", 0.5875, 0.4802, 0.6347], ["N", 0.4594, 0.5231, 0.6596], ["O", 0.4931, 0.4276, 0.7348], ["N", 0.9125, 0.2563, 0.8379], ["Si", 0.7736, 0.1842, 0.736], ["Si", 0.0649, 0.2344, 0.8402], ["Si", 0.2371, 0.5005, 0.5685], ["O", 0.2628, 0.1364, 0.5641], ["O", 0.0736, 0.7522, 0.4992], ["N", 0.3884, 0.096, 0.7015], ["N", 0.9871, 0.2789, 0.9585], ["N", 0.5084, 0.7556, 0.6226], ["O", 0.5647, 0.6711, 0.8464], ["O", 0.2802, 0.4869, 0.9632], ["Si", 0.2563, 0.2863, 0.9051], ["Si", 0.6573, 0.8847, 0.7713], ["Si", 0.4023, 0.6513, 0.6352], ["N", 0.7286, 0.8539, 0.6109], ["N", 0.2919, 0.4861, 0.7278], ["Si", 0.2964, 0.538, 0.9173], ["N", 0.4781, 0.5597, 0.5132], ["Si", 0.5493, 0.2829, 0.5802], ["Si", 0.1587, 0.5514, 0.7192], ["Si", 0.1692, 0.8999, 0.7693], ["Si", 0.8367, 0.5083, 0.5037], ["N", 0.8828, 0.4268, 0.5431], ["N", 0.3133, 0.9616, 0.9415], ["N", 0.0486, 0.4796, 0.7454], ["Si", 0.893, 0.9481, 0.766], ["N", 0.5544, 0.9609, 0.6626], ["O", 0.1871, 0.6235, 0.9067], ["N", 0.396, 0.632, 0.7873], ["N", 0.1161, 0.962, 0.5956], ["O", 0.0817, 0.099, 0.828], ["N", 0.1422, 0.6018, 0.4432], ["N", 0.6423, 0.6969, 0.4676], ["O", 0.7335, 0.1379, 0.8704], ["N", 0.649, 0.1712, 0.7043], ["N", 0.1294, 0.3484, 0.8164], ["Si", 0.9482, 0.95, 0.9291], ["N", 0.6778, 0.245, 0.5512], ["Si", 0.6512, 0.2272, 0.6546], ["N", 0.2395, 0.5962, 0.5272], ["Si", 0.862, 0.3503, 0.942], ["Si", 0.5373, 0.0511, 0.7048], ["Si", 0.0683, 0.5077, 0.6421], ["Si", 0.3774, 0.1645, 0.6517], ["Si", 0.8913, 0.4024, 0.8485], ["N", 0.1222, 0.0918, 0.4458], ["N", 0.1401, 0.1621, 0.7117], ["Si", 0.5114, 0.2639, 0.9068], ["Si", 0.3043, 0.855, 0.8481], ["N", 0.3802, 0.3994, 0.8087], ["Si", 0.8732, 0.1323, 0.6154], ["N", 0.8729, 0.0294, 0.5774], ["Si", 0.5882, 0.0791, 0.7916], ["N", 0.895, 0.4478, 0.4596], ["N", 0.9321, 0.6579, 0.9163], ["Si", 0.3513, 0.8701, 0.4975], ["N", 0.0981, 0.6554, 0.9809], ["Si", 0.2477, 0.6724, 0.7871], ["N", 0.9606, 0.123, 0.6551], ["O", 0.5631, 0.9882, 0.5763], ["Si", 0.8048, 0.1544, 0.8276], ["N", 0.6892, 0.595, 0.6395], ["Si", 0.5905, 0.7014, 0.8933], ["O", 0.5876, 0.7607, 0.7739], ["Si", 0.9361, 0.7744, 0.5031], ["N", 0.8078, 0.0172, 0.9384], ["Si", 0.826, 0.2818, 0.5432], ["Si", 0.3949, 0.4294, 0.6947], ["N", 0.1226, 0.2396, 0.8878], ["N", 0.1835, 0.5565, 0.8121], ["O", 0.2459, 0.9626, 0.505], ["N", 0.7192, 0.174, 0.7852], ["O", 0.2445, 0.0261, 0.7714], ["O", 0.5526, 0.3241, 0.8632], ["O", 0.4396, 0.5813, 0.9181], ["Si", 0.6454, 0.9844, 0.6209], ["N", 0.8441, 0.657, 0.5085], ["N", 0.3539, 0.0053, 0.6266], ["O", 0.221, 0.2418, 0.9521], ["O", 0.7653, 0.2481, 0.9437], ["O", 0.8931, 0.0653, 0.7346], ["Si", 0.4935, 0.7296, 0.8081], ["N", 0.8984, 0.268, 0.724], ["N", 0.5615, 0.434, 0.5845], ["N", 0.4786, 0.9515, 0.4904], ["Si", 0.4134, 0.8424, 0.9297], ["O", 0.0464, 0.0566, 0.522], ["N", 0.5847, 0.5825, 0.9894], ["Si", 0.3147, 0.2432, 0.5368], ["N", 0.7905, 0.8588, 0.755], ["Si", 0.4292, 0.8809, 0.6432], ["Si", 0.2277, 0.0474, 0.6023], ["Si", 0.703, 0.7175, 0.5162], ["Si", 0.2474, 0.4323, 0.8325], ["N", 0.9216, 0.8663, 0.975], ["N", 0.9206, 0.4957, 0.6269], ["N", 0.2239, 0.8066, 0.8076], ["Si", 0.5892, 0.1974, 0.5126], ["N", 0.0262, 0.91, 0.787], ["N", 0.3447, 0.5949, 0.5905], ["N", 0.4773, 0.1614, 0.8058], ["N", 0.5747, 0.1479, 0.9339], ["Si", 0.3978, 0.4904, 0.7659], ["N", 0.1089, 0.4659, 0.5932], ["Si", 0.0564, 0.4777, 0.7968], ["N", 0.6179, 0.1505, 0.467], ["Si", 0.5444, 0.9007, 0.5359], ["Si", 0.1651, 0.0772, 0.4963], ["N", 0.6895, 0.3758, 0.6527], ["N", 0.3328, 0.7653, 0.664], ["Si", 0.4703, 0.2902, 0.8238], ["N", 0.9078, 0.2604, 0.5875], ["Si", 0.0095, 0.9742, 0.562], ["N", 0.2442, 0.2096, 0.4926], ["Si", 0.9605, 0.4016, 0.7129], ["O", 0.8539, 0.492, 0.7006], ["O", 0.2189, 0.9593, 0.868], ["N", 0.1344, 0.6149, 0.6714], ["N", 0.3301, 0.3083, 0.6745], ["O", 0.9582, 0.9389, 0.8775], ["Si", 0.7214, 0.1285, 0.9202], ["N", 0.1901, 0.9023, 0.7155], ["N", 0.9306, 0.8463, 0.5476], ["O", 0.0997, 0.8291, 0.9238], ["O", 0.4339, 0.8506, 0.8264], ["Si", 0.1817, 0.6675, 0.488], ["O", 0.3345, 0.7856, 0.891], ["N", 0.278, 0.4236, 0.8845], ["Si", 0.0898, 0.1919, 0.9355], ["Si", 0.8255, 0.5611, 0.9209], ["N", 0.5124, 0.2237, 0.6288], ["N", 0.723, 0.1163, 0.6283], ["N", 0.672, 0.5873, 0.9127], ["O", 0.6908, 0.4758, 0.5077], ["N", 0.5666, 0.9905, 0.7497], ["N", 0.3982, 0.8, 0.9809], ["O", 0.2251, 0.1725, 0.6365], ["O", 0.3785, 0.2185, 0.8943], ["O", 0.8795, 0.8396, 0.4614], ["O", 0.6463, 0.9641, 0.8156], ["N", 0.4192, 0.8, 0.5393], ["N", 0.2937, 0.758, 0.4691], ["N", 0.5553, 0.82, 0.9182], ["Si", 0.2088, 0.7615, 0.6938], ["Si", 0.5566, 0.5194, 0.9421], ["Si", 0.3799, 0.6511, 0.5413], ["N", 0.6932, 0.8645, 0.5282], ["Si", 0.9608, 0.4075, 0.5864], ["Si", 0.6518, 0.7194, 0.6101], ["O", 0.8421, 0.233, 0.4962], ["N", 0.8568, 0.4241, 0.8966], ["O", 0.2893, 0.3721, 0.5555], ["N", 0.5241, 0.3697, 0.9447], ["Si", 0.8014, 0.9001, 0.5664], ["N", 0.0738, 0.0422, 0.9369], ["Si", 0.1834, 0.2691, 0.6757], ["N", 0.1856, 0.6881, 0.7402], ["N", 0.0777, 0.3805, 0.6752], ["N", 0.8206, 0.4754, 0.9672], ["Si", 0.5958, 0.5214, 0.5436]]}, "structure_after_r2scan": {"lattice_angstrom": [[11.361, 0.0, 0.0], [0.0, 11.361, 0.0], [0.0, 0.0, 32.71]], "sites_fractional": [["Ge", 0.0033, 0.0101, 0.418], ["Ge", 0.216, 0.221, 0.4337], ["Ge", 0.9999, 0.5133, 0.4235], ["Ge", 0.2292, 0.7177, 0.4146], ["Ge", 0.5165, 0.031, 0.4423], ["Ge", 0.7988, 0.2976, 0.4446], ["Ge", 0.5191, 0.5728, 0.4546], ["Ge", 0.7467, 0.7596, 0.429], ["Ge", 0.1206, 0.3704, 0.3897], ["Ge", 0.3744, 0.1255, 0.3943], ["Ge", 0.1165, 0.8677, 0.3817], ["Ge", 0.3954, 0.6181, 0.3887], ["Ge", 0.6228, 0.3909, 0.4076], ["Ge", 0.8618, 0.146, 0.391], ["Ge", 0.6243, 0.8983, 0.393], ["Ge", 0.8642, 0.6301, 0.385], ["Ge", 0.0011, 0.2483, 0.3455], ["Ge", 0.254, 0.0036, 0.3471], ["Ge", 0.9912, 0.7451, 0.3424], ["Ge", 0.2547, 0.4944, 0.3479], ["Ge", 0.5053, 0.2574, 0.3529], ["Ge", 0.7503, 0.0075, 0.347], ["Ge", 0.5089, 0.7594, 0.3478], ["Ge", 0.7388, 0.4916, 0.3493], ["Ge", 0.125, 0.125, 0.3039], ["Ge", 0.375, 0.375, 0.3039], ["Ge", 0.125, 0.625, 0.3039], ["Ge", 0.375, 0.875, 0.3039], ["Ge", 0.625, 0.125, 0.3039], ["Ge", 0.875, 0.375, 0.3039], ["Ge", 0.625, 0.625, 0.3039], ["Ge", 0.875, 0.875, 0.3039], ["Ge", 0.0, 0.0, 0.2605], ["Ge", 0.25, 0.25, 0.2605], ["Ge", 0.0, 0.5, 0.2605], ["Ge", 0.25, 0.75, 0.2605], ["Ge", 0.5, 0.0, 0.2605], ["Ge", 0.75, 0.25, 0.2605], ["Ge", 0.5, 0.5, 0.2605], ["Ge", 0.75, 0.75, 0.2605], ["Ge", 0.125, 0.375, 0.2171], ["Ge", 0.375, 0.125, 0.2171], ["Ge", 0.125, 0.875, 0.2171], ["Ge", 0.375, 0.625, 0.2171], ["Ge", 0.625, 0.375, 0.2171], ["Ge", 0.875, 0.125, 0.2171], ["Ge", 0.625, 0.875, 0.2171], ["Ge", 0.875, 0.625, 0.2171], ["Ge", 0.0, 0.25, 0.1737], ["Ge", 0.25, 0.0, 0.1737], ["Ge", 0.0, 0.75, 0.1737], ["Ge", 0.25, 0.5, 0.1737], ["Ge", 0.5, 0.25, 0.1737], ["Ge", 0.75, 0.0, 0.1737], ["Ge", 0.5, 0.75, 0.1737], ["Ge", 0.75, 0.5, 0.1737], ["Ge", 0.125, 0.125, 0.1302], ["Ge", 0.375, 0.375, 0.1302], ["Ge", 0.125, 0.625, 0.1302], ["Ge", 0.375, 0.875, 0.1302], ["Ge", 0.625, 0.125, 0.1302], ["Ge", 0.875, 0.375, 0.1302], ["Ge", 0.625, 0.625, 0.1302], ["Ge", 0.875, 0.875, 0.1302], ["Ge", 0.0081, 0.9982, 0.0865], ["Ge", 0.2578, 0.2446, 0.0825], ["Ge", 0.9931, 0.5045, 0.0882], ["Ge", 0.2483, 0.7524, 0.0897], ["Ge", 0.5049, 0.0039, 0.082], ["Ge", 0.7551, 0.2407, 0.0874], ["Ge", 0.4988, 0.4879, 0.0863], ["Ge", 0.7462, 0.7571, 0.0893], ["Ge", 0.1262, 0.3884, 0.0447], ["Ge", 0.3901, 0.1229, 0.0303], ["Ge", 0.1385, 0.8775, 0.0427], ["Ge", 0.3627, 0.6179, 0.0497], ["Ge", 0.6318, 0.3605, 0.0435], ["Ge", 0.8699, 0.106, 0.0419], ["Ge", 0.6313, 0.8671, 0.039], ["Ge", 0.8664, 0.6359, 0.0473], ["Ge", 0.9864, 0.2615, 0.0135], ["Ge", 0.3088, 0.9371, 0.9949], ["Ge", 0.9969, 0.7584, 0.0064], ["Ge", 0.2008, 0.5523, 0.0021], ["Ge", 0.5394, 0.2483, 0.9829], ["Ge", 0.7889, 0.9548, 0.9908], ["Ge", 0.5033, 0.7165, 0.008], ["Ge", 0.7235, 0.5212, 0.0082], ["Si", 0.2367, 0.043, 0.7193], ["O", 0.8587, 0.0221, 0.8124], ["N", 0.4528, 0.2285, 0.536], ["Si", 0.9724, 0.1379, 0.6993], ["N", 0.9113, 0.4964, 0.8142], ["Si", 0.1745, 0.9456, 0.9146], ["Si", 0.064, 0.6788, 0.9262], ["Si", 0.9886, 0.9751, 0.8311], ["Si", 0.7814, 0.4843, 0.6522], ["N", 0.6388, 0.6463, 0.5572], ["Si", 0.574, 0.4717, 0.6315], ["N", 0.4455, 0.5137, 0.6564], ["O", 0.4803, 0.419, 0.7322], ["N", 0.8988, 0.2485, 0.8366], ["Si", 0.759, 0.1764, 0.7335], ["Si", 0.0518, 0.227, 0.8391], ["Si", 0.2239, 0.4954, 0.5664], ["O", 0.2471, 0.129, 0.5598], ["O", 0.0601, 0.7445, 0.4929], ["N", 0.3748, 0.0839, 0.6985], ["N", 0.9776, 0.2763, 0.9575], ["N", 0.4957, 0.7476, 0.62], ["O", 0.5528, 0.6663, 0.8433], ["O", 0.2742, 0.4838, 0.9607], ["Si", 0.2453, 0.2822, 0.9039], ["Si", 0.646, 0.8743, 0.7688], ["Si", 0.3896, 0.6437, 0.633], ["N", 0.7157, 0.8466, 0.6069], ["N", 0.2796, 0.4767, 0.7248], ["Si", 0.2889, 0.5337, 0.9147], ["N", 0.465, 0.554, 0.5095], ["Si", 0.5376, 0.2759, 0.5775], ["Si", 0.1462, 0.542, 0.717], ["Si", 0.1562, 0.8926, 0.7677], ["Si", 0.8237, 0.5019, 0.5005], ["N", 0.8716, 0.4195, 0.5394], ["N", 0.3053, 0.9596, 0.9386], ["N", 0.0362, 0.4687, 0.7425], ["Si", 0.8796, 0.9389, 0.7641], ["N", 0.5411, 0.9543, 0.6591], ["O", 0.1799, 0.6198, 0.9041], ["N", 0.382, 0.6234, 0.7848], ["N", 0.1051, 0.9545, 0.5908], ["O", 0.0675, 0.0914, 0.827], ["N", 0.1381, 0.5928, 0.4398], ["N", 0.629, 0.6926, 0.464], ["O", 0.7192, 0.1281, 0.8685], ["N", 0.6362, 0.162, 0.7012], ["N", 0.1155, 0.3402, 0.8146], ["Si", 0.9384, 0.9455, 0.9275], ["N", 0.6658, 0.2387, 0.5475], ["Si", 0.6382, 0.2183, 0.6517], ["N", 0.2261, 0.5904, 0.5249], ["Si", 0.8533, 0.3478, 0.9398], ["Si", 0.5247, 0.0421, 0.7022], ["Si", 0.0545, 0.4992, 0.6399], ["Si", 0.3647, 0.1548, 0.649], ["Si", 0.8797, 0.3959, 0.8462], ["N", 0.1177, 0.0905, 0.4422], ["N", 0.1264, 0.1508, 0.7081], ["Si", 0.5012, 0.2612, 0.9051], ["Si", 0.2937, 0.8492, 0.8454], ["N", 0.3665, 0.3898, 0.806], ["Si", 0.8606, 0.125, 0.6121], ["N", 0.8616, 0.0226, 0.5738], ["Si", 0.5761, 0.0687, 0.7894], ["N", 0.8811, 0.4434, 0.4559], ["N", 0.9251, 0.6552, 0.914], ["Si", 0.3415, 0.8641, 0.4947], ["N", 0.0913, 0.6514, 0.9784], ["Si", 0.2338, 0.6644, 0.7853], ["N", 0.9474, 0.1135, 0.6519], ["O", 0.5515, 0.9817, 0.5732], ["Si", 0.7906, 0.147, 0.8258], ["N", 0.6768, 0.586, 0.6357], ["Si", 0.5815, 0.6991, 0.8897], ["O", 0.5729, 0.752, 0.77], ["Si", 0.9236, 0.7679, 0.4991], ["N", 0.7977, 0.0131, 0.9372], ["Si", 0.8144, 0.2741, 0.5399], ["Si", 0.3823, 0.4196, 0.6922], ["N", 0.1118, 0.2347, 0.8863], ["N", 0.1694, 0.5473, 0.8091], ["O", 0.2365, 0.9576, 0.4996], ["N", 0.7065, 0.1654, 0.7828], ["O", 0.2319, 0.0183, 0.7692], ["O", 0.5413, 0.3158, 0.8606], ["O", 0.4317, 0.5783, 0.9155], ["Si", 0.6335, 0.9769, 0.6178], ["N", 0.8308, 0.6509, 0.5039], ["N", 0.3412, 0.9978, 0.623], ["O", 0.2101, 0.2374, 0.9509], ["O", 0.7584, 0.2447, 0.9394], ["O", 0.8815, 0.0538, 0.7317], ["Si", 0.4801, 0.7224, 0.8048], ["N", 0.885, 0.2575, 0.7205], ["N", 0.549, 0.4272, 0.581], ["N", 0.4688, 0.945, 0.4871], ["Si", 0.4064, 0.8407, 0.9266], ["O", 0.0349, 0.048, 0.5169], ["N", 0.5787, 0.582, 0.9869], ["Si", 0.3024, 0.2386, 0.5346], ["N", 0.7796, 0.8464, 0.7534], ["Si", 0.4159, 0.8733, 0.6403], ["Si", 0.2148, 0.0414, 0.5993], ["Si", 0.69, 0.7113, 0.513], ["Si", 0.2342, 0.4246, 0.8303], ["N", 0.9131, 0.8617, 0.9729], ["N", 0.9068, 0.4869, 0.624], ["N", 0.2103, 0.7986, 0.8058], ["Si", 0.5755, 0.1924, 0.5095], ["N", 0.0132, 0.9037, 0.7852], ["N", 0.3324, 0.5894, 0.5878], ["N", 0.4652, 0.1511, 0.8038], ["N", 0.565, 0.1473, 0.9334], ["Si", 0.3842, 0.4815, 0.7633], ["N", 0.0948, 0.4612, 0.5904], ["Si", 0.0423, 0.4685, 0.7942], ["N", 0.6012, 0.1526, 0.4627], ["Si", 0.5339, 0.8944, 0.5329], ["Si", 0.1566, 0.0737, 0.4932], ["N", 0.6763, 0.3672, 0.6491], ["N", 0.319, 0.7584, 0.661], ["Si", 0.4574, 0.2807, 0.8214], ["N", 0.8961, 0.2531, 0.5839], ["Si", 0.9975, 0.968, 0.5578], ["N", 0.2342, 0.2075, 0.4899], ["Si", 0.9478, 0.3916, 0.7102], ["O", 0.8408, 0.4816, 0.6977], ["O", 0.2104, 0.9543, 0.8655], ["N", 0.1209, 0.6067, 0.6692], ["N", 0.3177, 0.2975, 0.672], ["O", 0.9465, 0.9309, 0.876], ["Si", 0.7101, 0.1235, 0.9185], ["N", 0.1766, 0.8933, 0.7136], ["N", 0.9192, 0.8406, 0.5431], ["O", 0.0931, 0.8251, 0.9219], ["O", 0.4208, 0.8449, 0.8222], ["Si", 0.1713, 0.6608, 0.4851], ["O", 0.3273, 0.7815, 0.8883], ["N", 0.2668, 0.4186, 0.8824], ["Si", 0.0792, 0.1876, 0.9341], ["Si", 0.8176, 0.5589, 0.9186], ["N", 0.4995, 0.2167, 0.6257], ["N", 0.7103, 0.1091, 0.6246], ["N", 0.6637, 0.5857, 0.9097], ["O", 0.6785, 0.4694, 0.5042], ["N", 0.5575, 0.9818, 0.7468], ["N", 0.3945, 0.8008, 0.9781], ["O", 0.2122, 0.1646, 0.6329], ["O", 0.368, 0.215, 0.8933], ["O", 0.8679, 0.8339, 0.4573], ["O", 0.6342, 0.9532, 0.8131], ["N", 0.4088, 0.7935, 0.5359], ["N", 0.2845, 0.7506, 0.4668], ["N", 0.5476, 0.8185, 0.9142], ["Si", 0.1961, 0.7525, 0.692], ["Si", 0.5494, 0.5189, 0.9397], ["Si", 0.3674, 0.6451, 0.5389], ["N", 0.6825, 0.8585, 0.5245], ["Si", 0.9477, 0.4009, 0.5833], ["Si", 0.6391, 0.7117, 0.6071], ["O", 0.8309, 0.2259, 0.4926], ["N", 0.8511, 0.4223, 0.8945], ["O", 0.2768, 0.3672, 0.5533], ["N", 0.5163, 0.3691, 0.9425], ["Si", 0.7904, 0.893, 0.5629], ["N", 0.0637, 0.038, 0.9345], ["Si", 0.1705, 0.2593, 0.6729], ["N", 0.1743, 0.6783, 0.7379], ["N", 0.0646, 0.3707, 0.672], ["N", 0.8104, 0.4728, 0.9646], ["Si", 0.5828, 0.5146, 0.5402]]}, "definitions": "The barrier for holes is the channel's valence edge less the insulator's, and that for electrons is the insulator's conduction edge less the channel's. By our own rule, the glass's valence edge passes over one filled level for every 20 anions, which in oxides usually puts it 0.2 to 0.7 eV under the highest, and with nitrogen can put it further. Its conduction edge passes over up to as many empty levels that are spread over fewer than ten atoms.", "notes_on_the_results": {"why_null": "Most of this design's stacks have no gap, so charge can cross their interfaces and pin the line-up. The mean barriers are left null, as are those of each stack with no gap."}, "run_times": ["r²SCAN and HSE06 on the channel's crystal in our DFT code (8 atoms): 44 s on 16 vCPUs (Intel Xeon).", "melt, quench and vibrations of the glass with PET-MAD, 6 runs (129 atoms): 2,822 to 3,154 s each on 4 vCPUs (AMD EPYC).", "r²SCAN relaxation of the glass in our DFT code, 5 runs (129 atoms): 83 to 142 s each on 16 vCPUs (AMD EPYC, Intel Xeon).", "levels of the glass in our DFT code, once with HSE06 and twice with dielectric-dependent PBE0, 5 runs (129 atoms): 141 to 441 s each on 16 vCPUs (AMD EPYC, Intel Xeon).", "r²SCAN relaxation of the glass in our DFT code, with no result: 363 s on 16 vCPUs (Intel Xeon).", "melt and quench of the insulator on the channel with PET-MAD, 10 runs (261 atoms): 1,323 to 1,493 s each on 16 vCPUs (AMD EPYC).", "r²SCAN relaxation of the stack in our DFT code, 10 runs (261 atoms): 230 to 842 s each on 16 vCPUs (AMD EPYC, Intel Xeon)."]}